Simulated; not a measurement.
{"formula": "Ba4Se3S", "space_group": "R-3m", "property": "band gap under pressure", "method": {"name": "r²SCAN+rVV10, from cells of slightly less and more volume with the shape and atoms relaxed, at 0 K", "program": "dft", "known_error": "In our tests of r²SCAN on nine mostly stiff crystals without moments, the gap's dE/d ln V was on average 1.0 eV from the measured one and its dE/dP 7 meV per GPa, though a soft crystal's error per GPa can be many times that."}, "notes": ["The remaining notes are on the crystal's structure and ground state.", "The gap in r²SCAN+rVV10 is typically 20 to 30% too narrow, by our tests."], "values": {"gap_slope_with_pressure_meV_per_GPa": -37.6, "gap_slope_with_log_volume_eV": 1.58, "least_direct_gap_slope_with_log_volume_eV": 2.04, "hydrostatic_bulk_modulus_GPa": 42.1}, "structure": {"cell": {"a": 4.633, "c": 45.418}, "sites": [["Ba", "6c", 0, 0, 0.127], ["Ba", "6c", 0, 0, 0.3757], ["Se", "3a", 0, 0, 0], ["Se", "6c", 0, 0, 0.2487], ["S", "3b", 0, 0, 0.5]], "relaxed_in": "r²SCAN+rVV10", "starting_structure": "a guess, made by putting other elements into another crystal's structure, and relaxing or resizing it with learned potentials"}, "ground_state": {"method": "r²SCAN+rVV10", "program": "dft", "energy_above_hull_meV_per_atom": 3, "band_gap_eV": 2.32, "magnetic_order": "none"}, "notes_on_the_results": {"notes": ["With 2% less and more volume (steps of 0.02 in ln V), and the shape and atoms relaxed, the pressure changes by +0.88 and −0.80 GPa, which is a bulk modulus of 42.1 GPa. Each 1% of volume changes a by 0.34% and c by 0.33%.", "The r²SCAN+rVV10 gap changes by −32 meV when squeezed and by +31 meV when stretched, so dE/d ln V is 1.58 eV and dE/dP is −37.6 meV per GPa.", "The least direct gap changes by −42 meV when squeezed and by +40 meV when stretched, so its dE/d ln V is 2.04 eV and its dE/dP is −48.6 meV per GPa."]}, "run_times": {"this_property": ["r²SCAN+rVV10 relaxation in a fixed cell, 5 runs (8 atoms, 128 k-points): from 5 s (1 step) to 10 s (2 steps) on 16 vCPUs (AMD EPYC), summing to 38 s.", "r²SCAN+rVV10 single point with band energies, 3 runs (8 atoms, 49 k-points, bands at 25 k-points): 8 s each on 4 vCPUs (AMD EPYC), summing to 24 s.", "Together these used 12 vCPU-minutes."]}}